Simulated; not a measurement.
{"formula": "WMoMn2P4", "space_group": "P-6m2", "property": "magnetic ground state among collinear orders", "method": {"name": "r²SCAN", "program": "dft", "known_error": "On metals of V to Ni other than oxides and halides in our tests, it told rightly whether a magnet has a net moment or is an antiferromagnet in 82 of 96, made strong magnets' net moments 14% too large on average, and gave moments to 13 of 22 that have no magnetic order. Its competing phases and elements may have used any of our builds. Put on one zero, their energies agreed within 0.13 meV per atom in nine of ten, but about one magnetic run in fifty ended in another state."}, "notes": ["The moments are spins alone, and a site's is that within a sphere whose radius is about 0.4 of its atom's shortest bond.", "A label such as P1 counts that element's sites, in the structure's order.", "The values with spin–orbit coupling rest on a further run, with no atom moved and the spins started along c. All the others leave it out.", "Plain r²SCAN's moments in the antiferromagnetic metals that we tested were about right where the measured ones are large, but 1 to 2 μB too high where those are about 2 μB or less. Plain r²SCAN also gives moments, small or large, to many metals that have no magnetic order."], "caution": "Some of these results are doubtful; see the notes after them.", "values": {"magnetic_order": "antiferromagnetic", "kind_of_order_is_decided_in_this_method": true, "net_moment_μB_per_formula_unit": 0.0, "site_moments_μB": {"Mn": [2.7, -2.7], "P1": [0.04, -0.04], "P2": [0.05, -0.05]}, "with_spin_orbit": {"sizes_of_spin_moments_μB": {"Mn": 2.71}}, "without_it_on_the_same_k_points": {"sizes_of_spin_moments_μB": {"Mn": 2.71}}, "list_of_orders": [{"order": "the ground state's order (spins opposed in none of the Mn–Mn pairs at 3.26 Å, all at 6.02 Å and all at 6.05 Å)", "energy_meV_per_magnetic_atom": -31}, {"order": "spins opposed in none of the Mn–Mn pairs at 3.26 Å, none at 6.02 Å and all at 6.05 Å", "energy_meV_per_magnetic_atom": -15.5}, {"order": "spins opposed in none of the Mn–Mn pairs at 3.26 Å, all at 6.02 Å and none at 6.05 Å", "energy_meV_per_magnetic_atom": -12.3}, {"order": "parallel spins", "energy_meV_per_magnetic_atom": 0}]}, "structure": {"cell": {"a": 3.259, "c": 12.133}, "sites": [["W", "1a", 0, 0, 0], ["Mo", "1b", 0, 0, 0.5], ["Mn", "2g", 0, 0, 0.2507], ["P", "2h", "1/3", "2/3", 0.1304], ["P", "2i", "2/3", "1/3", 0.3697]], "relaxed_in": "r²SCAN", "starting_structure": "a calculated one from the Open Quantum Materials Database"}, "ground_state": {"method": "r²SCAN", "program": "dft", "energy_above_hull_meV_per_atom": 1}, "notes_on_the_results": {"notes": ["By their coarse meshes of k-points, the list's energies can be several meV off.", "Spins are parallel out to 5.65 Å, and opposed in all of the Mn–Mn pairs at 6.05 Å and in all at 6.08 Å. The spins form alternating (001) layers, 6.1 Å apart.", "This is the lowest state found from 15 collinear starts. The list's distances and energies, per Mn, are from rougher runs with fewer k-points, on the structure relaxed from parallel spins. With the two compared states relaxed and with the full k-points, this state lies 32 meV per Mn below parallel spins. The list leaves out further states, from +38 up."]}}